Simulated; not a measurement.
{"formula": "Cr2O3", "space_group": "R-3c", "property": "relaxed structure and ground state", "method": {"name": "PBEsol", "program": "VASP 6.6.1", "in_general": "The crystal is relaxed with density functional theory in VASP, a plane-wave PAW code, using PBEsol, a GGA functional, with spin. DFT starts from a learned potential's guess (PET-MAD or PET-OMat) where that lies near the starting structure, and from the starting structure too where the guess goes far. A few collinear magnetic orders are tried wherever a moment survives, and the relaxation keeps the starting symmetry unless such an order lowers it. All this is at 0 K, for perfectly ordered crystals, without zero-point energy, spin–orbit coupling, a Hubbard U or long-range dispersion forces. VASP gives the energies, forces and stresses, and our own optimiser moves the atoms and the cell, with the stress corrected for the finite cutoff."}, "values": {"volume_Å3_per_atom": 9.31, "density_g_per_cm3": 5.42, "formation_energy_eV_per_atom": -2.022, "band_gap_eV": 1.39, "least_direct_gap_eV": 1.44, "magnetic_order": "antiferromagnetic", "net_spin_moment_μB_per_formula_unit": 0.0, "largest_atomic_spin_moment_μB": 2.11}, "structure": {"cell": {"a": 4.843, "c": 13.742}, "sites": [["Cr", "12c", 0, 0, 0.1562], ["O", "18e", 0.3151, 0, 0.25]], "relaxed_in": "PBEsol", "starting_structure": "a measured one from the Crystallography Open Database", "before_relaxation": {"space_group": "R-3c", "cell": {"a": 4.957, "c": 13.592}, "sites": [["Cr", "12c", 0, 0, 0.1525], ["O", "18e", 0.3057, 0, 0.25]]}}, "measured": ["Measured at an unlisted temperature: a = 4.957 Å and c = 13.592 Å (Sawada, Materials Research Bulletin, 1994; COD 9015000). The relaxed volume is 3.5% smaller. In the measured cell, the relaxed fractional coordinates put every atom within 0.05 Å of its measured place."], "notes_on_the_results": {"notes": ["Relaxed Cr₂O₃: space group R-3c, 10 atoms in the primitive cell, 9.31 Å³ per atom, 5.42 g/cm³", "Neighbours: Cr has 6 O (3 at 1.94 and 3 at 2.00 Å) [CrO₆ octahedron, angles 83 to 96°]. O has 4 Cr (2 at 1.94 and 2 at 2.00 Å). The shortest Cr–Cr distance is 2.58 Å.", "Formation energy: −2.022 eV per atom, from bcc Cr (space group Im-3m) and O₂ molecules.", "Magnetism: antiferromagnetic, with no net moment. Spins are opposed in all of the Cr–Cr pairs at 2.58 Å and in all at 2.81 Å. The spins form alternating (012) layers, 1.3 to 2.2 Å apart. The moments within atomic spheres, whose radii are about 0.4 of each atom's shortest bond and so grow with it, are Cr ±2.11 μB.", "This is the lowest state found from 12 collinear starts. On the structure relaxed from parallel spins, rougher runs with fewer k-points give the states these energies in meV per Cr, by the share of Cr–Cr pairs that are opposed: this order (all at 2.69 Å, all at 2.91 Å and none at 3.64 Å), −110; all at 2.69 Å, 2/3 at 2.91 Å and 1/3 at 3.64 Å, −77; all at 2.69 Å, half at 2.91 Å and half at 3.64 Å, −59; none at 2.69 Å, all at 2.91 Å and all at 3.64 Å, −51; parallel, 0. With each relaxed and with the full k-points, this state lies 167 meV per Cr below parallel spins. The list leaves out further states, from −43 up.", "Band gap (PBEsol): 1.39 eV, indirect, from a point near k = (0.22, 0.22, 0) to a point near k = (0.04, 0, 0.78). The least direct gap is 1.44 eV, at a point near k = (0.07, 0, 0.67). Here k is in the reciprocal axes of the conventional cell."]}, "run_times": {"this_calculation": ["VASP, PBEsol single point, 10 runs (10 atoms): from 13 s (108 k-points, light settings) to 65 s (6×6×6 k-mesh, spin-polarised) on 16 vCPUs, summing to 6.6 min.", "VASP, PBEsol single point, 6 runs (20 atoms, spin-polarised, light settings): from 49 s (49 k-points) to 2.1 min (54 k-points) on 32 vCPUs, summing to 8.2 min.", "The learned potential PET-OMat, finite-difference Hessian to precondition DFT's relaxation, 3 runs: from 9 s (10 atoms) to 10 s (20 atoms) on 4 vCPUs (AMD EPYC), summing to 29 s.", "VASP, PBEsol relaxation, 2 runs (10 atoms, spin-polarised): 2.2 min (100 k-points, 4 steps) and 2.8 min (4×4×4 k-mesh, 5 steps) on 16 vCPUs.", "VASP, PBEsol relaxation (20 atoms, 24 k-points, spin-polarised, 5 steps): 4.1 min on 32 vCPUs (Intel Xeon).", "VASP, PBEsol single point with band energies (10 atoms, 6×6×6 k-mesh, bands at 138 k-points, spin-polarised): 2.3 min on 16 vCPUs (Intel Xeon).", "Together these used 10 vCPU-hours."]}}